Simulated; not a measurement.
{"formula": "NbPt6Al", "space_group": "P4/mmm", "property": "Bader charges", "method": {"name": "r²SCAN, with Bader's analysis of the density", "program": "our DFT code", "known_error": "In our tests on over 100 crystals, our DFT code's and VASP's mean charges of an element differed by 0.01 e in the median, and by about 0.3 e at most, in perchlorates, where our DFT code's match a calculation with all the electrons."}, "notes": ["Sites are numbered by element in the order of the structure's list, and are given only where an element's atoms differ by 0.05 e or more.", "A Bader charge is not an oxidation state: in a salt it's usually smaller, and in an alloy it also counts how the atoms share the space.", "Our own script averages the atoms' charges, and gives any maximum of the density on a bond between two like atoms of a non-metal or metalloid to those atoms.", "Electrons between the atoms, as in an electride, count as an atom's unless the density has a maximum there.", "The values leave out spin–orbit coupling."], "structure": {"cell": {"a": 3.941, "c": 7.843}, "sites": [["Nb", "1a", 0, 0, 0], ["Pt", "1c", 0.5, 0.5, 0], ["Pt", "1d", 0.5, 0.5, 0.5], ["Pt", "4i", 0, 0.5, 0.2492], ["Al", "1b", 0, 0, 0.5]], "relaxed_in": "r²SCAN", "starting_structure": "a calculated one from the Alexandria database"}, "values": {"mean_charges_e": {"Nb": 1.75, "Pt": -0.64, "Al": 2.08}, "charges_of_unlike_sites_e": {"Pt1": -0.54, "Pt2": -0.76, "Pt3": -0.63}, "mean_basin_volumes_Å3": {"Nb": 11.4, "Pt": 17.5, "Al": 5.7}}, "ground_state": {"method": "r²SCAN", "program": "our DFT code", "energy_above_hull_meV_per_atom": 8, "magnetic_order": "none"}, "run_times": {"this_property": ["Our DFT code, r²SCAN single point with Bader charges (8 atoms, 810 k-points): 20 s on 4 vCPUs (AMD EPYC)."]}}